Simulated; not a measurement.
{"formula": "CdVSbO6", "space_group": "P-31c", "property": "spin–orbit splittings at the band edges", "method": {"name": "r²SCAN with spin–orbit coupling", "program": "dft", "known_error": "In our tests on 11 semiconductors with no atom heavier than tellurium, r²SCAN's split-off energies were typically 5% under the measured ones (in Carrier and Wei, arXiv:cond-mat/0403409), while its gaps are usually too narrow, and its spin splittings have had only one test against measurement (Sakano et al., arXiv:1205.3005)."}, "notes": ["The bands, and so the gap, were made self-consistent with spin–orbit coupling, with no atom moved.", "The crystal has an inversion, which with time reversal keeps every level twofold, so no band's spins are split.", "The remaining notes are on the crystal's structure and ground state.", "The gap in r²SCAN is typically 20 to 30% too narrow, by our tests."], "structure": {"cell": {"a": 5.119, "c": 9.573}, "sites": [["Cd", "2b", 0, 0, 0], ["V", "2c", "1/3", "2/3", 0.25], ["Sb", "2d", "2/3", "1/3", 0.25], ["O", "12i", 0.0145, 0.379, 0.14]], "relaxed_in": "r²SCAN", "starting_structure": "a calculated one from the Alexandria database"}, "values": {"r²SCAN_gap_without_the_coupling_eV": 1.85, "r²SCAN_gap_with_the_coupling_eV": 1.85, "valence_top_at": "M", "conduction_bottom_at": "Γ", "valence_spin_splitting_meV": 0, "valence_spin_splitting_coefficient_α_eV_Å": 0, "conduction_spin_splitting_meV": 0, "conduction_spin_splitting_coefficient_α_eV_Å": 0}, "ground_state": {"method": "r²SCAN", "program": "dft", "energy_above_hull_meV_per_atom": 87, "magnetic_order": "none"}, "notes_on_the_results": {"notes": ["Without the coupling, neither edge is a threefold level that lies clear of the other bands, so no split-off energy is given."]}, "run_times": {"this_property": ["r²SCAN+SOC single point with band energies (18 atoms, 48 k-points, with a search for the band edges over many further k-points): 15 s on 16 vCPUs (Intel Xeon)."]}}